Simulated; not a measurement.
{"formula": "SrGeS3", "space_group": "C2/m", "property": "spin–orbit splittings at the band edges", "method": {"name": "r²SCAN with spin–orbit coupling", "program": "dft", "known_error": "In our tests on 11 semiconductors with no atom heavier than tellurium, r²SCAN's split-off energies were typically 5% under the measured ones (in Carrier and Wei, arXiv:cond-mat/0403409), while its gaps are usually too narrow, and its spin splittings have had only one test against measurement (Sakano et al., arXiv:1205.3005)."}, "notes": ["The bands, and so the gap, were made self-consistent with spin–orbit coupling, with no atom moved.", "The crystal has an inversion, which with time reversal keeps every level twofold, so no band's spins are split.", "Coordinates of k are in the reciprocal axes of the conventional cell.", "The remaining notes are on the crystal's structure and ground state.", "The gap in r²SCAN+rVV10 is typically 20 to 30% too narrow, by our tests."], "values": {"r²SCAN_gap_without_the_coupling_eV": 2.3, "r²SCAN_gap_with_the_coupling_eV": 2.3, "valence_top_at": "zone-boundary point k = (1, 0, 0)", "conduction_bottom_at": "near k = (0.4, 0.4, 0.03)", "valence_spin_splitting_meV": 0, "valence_spin_splitting_coefficient_α_eV_Å": 0, "conduction_spin_splitting_meV": 0, "conduction_spin_splitting_coefficient_α_eV_Å": 0}, "structure": {"cell": {"a": 11.668, "b": 9.028, "c": 4.565, "beta": 91.8}, "sites": [["Sr", "4i", 0.2101, 0, 0.7528], ["Ge", "4g", 0, 0.3251, 0], ["S", "4i", 0.398, 0, 0.2403], ["S", "8j", 0.1315, 0.2057, 0.2456]], "relaxed_in": "r²SCAN+rVV10", "starting_structure": "a calculated one from the Alexandria database"}, "ground_state": {"method": "r²SCAN+rVV10", "program": "dft", "energy_above_hull_meV_per_atom": 37, "magnetic_order": "none"}, "notes_on_the_results": {"notes": ["Without the coupling, neither edge is a threefold level that lies clear of the other bands, so no split-off energy is given."]}, "run_times": {"this_property": ["r²SCAN single point, 2 runs (10 atoms): 8 s (40 k-points) and 15 s (160 k-points) on 4 vCPUs (AMD EPYC).", "r²SCAN single point with band energies (10 atoms, 40 k-points, bands at 100 k-points): 7 s on 16 vCPUs (AMD EPYC).", "r²SCAN single point with band energies, 3 runs (10 atoms, 40 k-points): from 8 s (bands at 10 k-points) to 11 s (bands at 27 k-points) on 4 vCPUs (AMD EPYC), summing to 29 s.", "r²SCAN+SOC single point with band energies (10 atoms, 40 k-points, with a search for the band edges over many further k-points): 13 s on 16 vCPUs (AMD EPYC).", "Together these used 8.8 vCPU-minutes."]}}